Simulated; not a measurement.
{"formula": "Mn2O3F", "space_group": "Cmcm", "property": "refractive index and optical absorption", "method": {"name": "r²SCAN+U by independent particles, moved to HSE06's gap, without excitons, local fields, phonons or spin–orbit coupling", "program": "dft", "known_error": "We have no test on magnets, and in our tests on 54 other crystals with direct gaps over 1.2 eV, it missed the refractive index measured below the gap by 3% on average."}, "notes": ["HSE06 can hold up moments and open a false gap in a compound that is really a metal, as many with one d electron or a mixed valence are.", "The onsets share the error of HSE06's gap. In our tests on 44 magnetic insulators of 3d metals, HSE06 missed the measured gap, mostly an edge of absorption, by 0.7 eV on average, and was usually too wide.", "Coordinates of k are in the reciprocal axes of the conventional cell.", "The remaining notes are on the crystal's structure and ground state.", "In our tests on oxides, the gap in r²SCAN with a U missed measured ones by 0.5 eV on average, and was about as often too wide as too narrow.", "r²SCAN+U can choose the wrong magnetic order, or give one to a crystal that really has none."], "caution": "Some of these results are doubtful; see the notes after them.", "structure": {"cell": {"a": 6.249, "b": 6.478, "c": 5.918}, "sites": [["Mn", "4a", 0, 0, 0], ["Mn", "4c", 0, 0.4762, 0.25], ["O", "4c", 0, 0.1882, 0.25], ["O", "8e", 0.3081, 0, 0], ["F", "4c", 0, 0.7751, 0.25]], "relaxed_in": "r²SCAN+U (U = 1.7 eV on Mn)", "starting_structure": "a calculated one from the Materials Project"}, "values": {"refractive_index_at_long_wavelengths": 2.62, "electronic_permittivity": 6.85, "refractive_index_at_589_nm": 3.25, "refractive_index_at_589_nm_by_polarisation": {"along a": 3.41, "along b": 3.23, "along c": 3.11}, "birefringence_at_long_wavelengths": 0.154, "birefringence_at_589_nm": 0.307, "abbe_number": null, "onset_of_direct_absorption_at_1_per_μm_eV": 2.02, "onset_above_band_gap_eV": 0.49, "onset_of_direct_absorption_at_10_per_μm_eV": 2.25, "direct_absorption_at_589_nm_per_μm": 1.7, "efficiency_of_an_ideal_solar_cell_0.5_μm_thick_by_direct_absorption_percent": 18.7}, "ground_state": {"method": "r²SCAN+U", "program": "dft", "energy_above_hull_meV_per_atom": 41, "magnetic_order": "ferromagnetic"}, "notes_on_the_results": {"notes": ["Every transition is moved up by 1.33 eV, which makes the least direct gap 1.66 eV, as in HSE06. The band gap in HSE06 is 1.54 eV, and without phonons nothing is absorbed between the two.", "The transition across r²SCAN+U's least direct gap, at a point near k = (0, 0.19, 0), is weak: its Kane energy 2|p|²/m is 0.02 eV, as a mean over polarisations (0.00 along a, 0.00 along b and 0.06 along c). The first transition at that point whose mean Kane energy is 1 eV or more lies 0.52 eV higher.", "Direct absorption that is under 1 per μm, but can still matter in a thick piece, begins at the least direct gap of 1.66 eV.", "Some polarisation reaches 1 per μm at 1.98 eV, and at 2.10 eV all of them do, a spread of 0.12 eV. By axis, it is first reached at 2.04 eV along a, 1.98 eV along b and 2.10 eV along c.", "Up to 9 eV, the mean ε₂, smoothed by 0.1 eV, has peaks of 7.4 at 2.9 eV, 8.5 at 5.0 eV and 4.3 at 8.0 eV.", "Light of 589 nm lies above the direct gap, so the index there is the real part of a complex one, which we haven't tested and which can change fast with the wavelength. The mean index rises by 0.3599 from 656 to 486 nm, for an Abbe number of 6.3, which doesn't count, since the crystal absorbs at or near those wavelengths.", "Sunlight (AM1.5G) offers 27.8 mA/cm² above the band gap of 1.54 eV, of which a film 500 nm thick on a mirror, with no reflection at its front, absorbs 16.6 by direct transitions. With only the radiative loss of a perfect absorber with that gap, a film's efficiency would be 18.7%. That is as uncertain as the absorption near the edge.", "The shift exceeds the gap that it corrects, so the strength of the absorption near the edge is uncertain. Where that absorption is strong, the index is uncertain too, even at long wavelengths. In a magnet one shift for all transitions is crude, and those within an ion's own shell, which colour many such crystals, are missing.", "The remaining notes are on the crystal's structure and ground state.", "Another structure of this formula, one from the Materials Project in space group Amm2, lies 8 meV per atom below the crystal.", "The gap depends on the magnetic order: on the k-points of the final runs in r²SCAN+U, an order with opposed spins at +12.4 meV per Mn has a gap about 0.4 eV wider than the given order's."]}, "run_times": {"this_property": ["HSE06 single point with band energies (12 atoms, 64 k-points, bands at 2 k-points, spin-polarised): 24 s on 16 vCPUs (AMD EPYC).", "r²SCAN+U single point with independent-particle optics (12 atoms, 320 k-points, 80-point k-mesh for the optics, 112 bands, k·p interpolation between the k-points, spin-polarised): 2.1 min on 4 vCPUs (AMD EPYC).", "r²SCAN+U single point with independent-particle optics (12 atoms, 320 k-points, 1 k-point for the optics, 34 empty bands, spin-polarised): 78 s on 4 vCPUs (AMD EPYC).", "Together these used 20 vCPU-minutes."]}}